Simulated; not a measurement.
{"formula": "TlAgGa2Cl8", "space_group": "R-3", "property": "electric field gradients and quadrupole couplings", "method": {"name": "r²SCAN+rVV10", "program": "dft", "known_error": "In our tests on 74 crystals, 83 quadrupole couplings of various elements lay typically 10% from the measured ones, and within 25% four times in five, though small ones can be far off."}, "notes": ["The gradients are for atoms at rest. Vzz is the tensor's principal value of largest size. A coupling is the size of eQVzz/h, for the isotope's tabulated quadrupole moment Q (Stone, IAEA, INDC(NDS)-0833, 2021). A site's number counts its element's sites in the structure's order.", "Spin–orbit coupling is left out, which can move the gradients at and beside Tl. In our tests it moved some heavy elements' by next to nothing, and Bi's in Bi₂Se₃ by over half.", "We haven't compared a gradient at Tl with measurement, so the known error doesn't cover it.", "The remaining notes are on the crystal's structure and ground state.", "r²SCAN+rVV10 puts Cu's and Ag's filled d levels too high, so such a compound's gap is typically 1 to 2 eV too narrow, and can close.", "With spin–orbit coupling a gap in r²SCAN+rVV10 is usually too narrow, so it needn't be nearer the real one than the gap without."], "values": {"sites": {"Tl": {"Vzz_1e21_V_per_m2": -2.14, "asymmetry": 0.0}, "Ag": {"Vzz_1e21_V_per_m2": -1.01, "asymmetry": 0.0}, "Ga": {"Vzz_1e21_V_per_m2": -0.32, "asymmetry": 0.0, "isotope": "69Ga", "quadrupole_coupling_size_MHz": 1.31, "highest_NQR_line_MHz": 0.654}, "Cl1": {"Vzz_1e21_V_per_m2": 16.2, "asymmetry": 0.0, "Vzz_axis": "along c (towards a neighbouring Ga)", "isotope": "35Cl", "quadrupole_coupling_size_MHz": 32.0, "highest_NQR_line_MHz": 16.0}, "Cl2": {"Vzz_1e21_V_per_m2": 16.6, "asymmetry": 0.41, "Vzz_axis": "towards a neighbouring Ga", "isotope": "35Cl", "quadrupole_coupling_size_MHz": 32.7, "highest_NQR_line_MHz": 16.8}}}, "structure": {"cell": {"a": 6.299, "c": 26.691}, "sites": [["Tl", "3a", 0, 0, 0], ["Ag", "3b", 0, 0, 0.5], ["Ga", "6c", 0, 0, 0.2517], ["Cl", "6c", 0, 0, 0.3333], ["Cl", "18f", -0.0081, 0.3494, 0.4404]], "relaxed_in": "r²SCAN+rVV10", "starting_structure": "a calculated one from the Alexandria database"}, "ground_state": {"method": "r²SCAN+rVV10", "program": "dft", "energy_above_hull_meV_per_atom": 0, "magnetic_order": "none"}, "notes_on_the_results": {"notes": ["By Löwdin's projections, Cl1's p orbital along the axis of Vzz holds 1.62 electrons, and the two across it 1.89 each on average; Cl2's p orbital along the axis of Vzz holds 1.62 electrons, and the two across it 1.89 each on average. These counts move charge from anions to cations, so they compare only between sites with like neighbours, and to about 0.03 electron. In our tests such counts followed large changes of a gradient, but not always those of about 10%."]}, "run_times": {"this_property": ["r²SCAN+rVV10 single point with electric field gradients (12 atoms, 196 k-points): 16 s on 16 vCPUs (Intel Xeon).", "r²SCAN+rVV10 single point (12 atoms, 196 k-points): 14 s on 16 vCPUs (Intel Xeon).", "Together these used 8.0 vCPU-minutes."]}}